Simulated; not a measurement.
{"formula": "Cs2AgInCl6", "space_group": "Fm-3m", "property": "orbital make-up of the electronic states", "method": {"name": "r²SCAN+rVV10, with Löwdin's projections of the states", "program": "our DFT code", "known_error": "In our tests on 61 crystals, our DFT code and VASP agreed within 0.05 eV on a centre and 1 point on a share nine times in ten, but another choice of orbitals often changes a share by 10 to 60% of itself, and typically moves a centre by 0.1 eV, or by 0.3 for an early metal's d and 0.7 for a metal's p."}, "notes": ["Our DFT code projects the states on free atoms' orbitals, made orthogonal by Löwdin's method, and our own script averages over energy, so counts and shares are approximate.", "A shell's centre is the mean energy of the middle 80% of its filled states, over all its element's atoms, and its marks are the means around their 10% and 90% points. Its count includes its share of the bonds, so a formally empty shell has one too.", "Energies are from the valence-band top, and states are counted down to −12 eV, or −17 for Cs 5p, In 5s, In 5p and Cl 3p. A shell may have gaps between its marks, so its centre is a mean and needn't be a level. Weight in a distant band can pull a mark far out, and the centre too.", "The shares of the highest filled and the lowest empty state are means over any states that are degenerate with them. Those within 0.3 eV can differ, since a flatter band nearby can outweigh that state.", "The empty d shell of Cs isn't projected on, so the other atoms' shares take in part of that weight.", "These states are calculated without spin–orbit coupling, which would split Cs 5p and In 5p.", "The remaining notes are on the crystal's structure and ground state.", "r²SCAN+rVV10 puts Cu's and Ag's filled d levels too high, so such a compound's gap is typically 1 to 2 eV too narrow, and can close."], "caution": "Some of these results are doubtful; see the notes after them.", "structure": {"cell": {"a": 10.423}, "sites": [["Cs", "8c", 0.25, 0.25, 0.25], ["Ag", "4a", 0, 0, 0], ["In", "4b", 0.5, 0.5, 0.5], ["Cl", "24e", 0.2576, 0, 0]], "relaxed_in": "r²SCAN+rVV10", "starting_structure": "a measured one from the Crystallography Open Database"}, "values": {"filled_shells": {"Cs 5p": {"electrons_per_atom": 6.0, "centre_eV": -6.79, "lower_mark_eV": -6.9, "upper_mark_eV": -6.5}, "Ag 4d": {"electrons_per_atom": 9.9, "centre_eV": -1.89, "lower_mark_eV": -3.4, "upper_mark_eV": -0.5}, "In 5s": {"electrons_per_atom": 0.8, "centre_eV": -7.04, "lower_mark_eV": -15.0, "upper_mark_eV": -3.4}, "In 5p": {"electrons_per_atom": 1.4, "centre_eV": null, "lower_mark_eV": null, "upper_mark_eV": -2.3}, "Cl 3p": {"electrons_per_atom": 5.6, "centre_eV": -2.25, "lower_mark_eV": -4.3, "upper_mark_eV": -1.1}}, "shares_within_0.3_eV_of_the_valence_band_top_percent": {"Cl 3p": 50, "Ag 4d": 47, "In 5p": 1, "the rest": 3}, "shares_within_0.3_eV_of_the_conduction_band_bottom_percent": {"In 5s": 41, "Cl 3p": 12, "the rest": 46}, "shares_of_the_highest_filled_state_percent": {"Cl 3p": 53, "Ag 4d": 45, "the rest": 2}, "shares_of_the_lowest_empty_state_percent": {"In 5s": 42, "Cl 3p": 8, "the rest": 50}}, "ground_state": {"method": "r²SCAN+rVV10", "program": "our DFT code", "energy_above_hull_meV_per_atom": 0, "magnetic_order": "none"}, "notes_on_the_results": {"notes": ["Part of In 5p lies far down, among the s bands, which pull its lower mark down to −14.6 eV, and can pull its centre too, which comes out at −8.20 eV, so neither is given as a value.", "The highest energy at which Cs 5p holds most of the states is −6.65 eV, and the next band begins 0.45 eV above that.", "The rest of the states lies in shells that aren't named, such as most elements' outer s, or in no orbital, as between the atoms. At the conduction-band bottom it is so large that the named shells are a poor description. Most metals' empty p shells aren't projected on, so their neighbours' counts and shares take in part of that weight."]}, "run_times": {"this_property": ["Our DFT code, r²SCAN+rVV10 single point with density of states (10 atoms, 4×4×4 k-mesh, 9×9×9 k-mesh for the density of states): 10 s on 16 vCPUs (AMD EPYC)."]}}